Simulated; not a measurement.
{"formula": "Sr3Pt2Sb4", "space_group": "C2/m", "property": "Bader charges", "method": {"name": "r²SCAN+rVV10, with Bader's analysis of the density", "program": "our DFT code", "known_error": "In our tests on over 100 crystals, our DFT code's and VASP's mean charges of an element differed by 0.01 e in the median, and by about 0.3 e at most, in perchlorates, where our DFT code's match a calculation with all the electrons."}, "notes": ["Sites are numbered by element in the order of the structure's list, and are given only where an element's atoms differ by 0.05 e or more.", "A Bader charge is not an oxidation state: in a salt it's usually smaller, and in an alloy it also counts how the atoms share the space.", "Our own script averages the atoms' charges, and gives any maximum of the density on a bond between two like atoms of a non-metal or metalloid to those atoms.", "Electrons between the atoms, as in an electride, count as an atom's unless the density has a maximum there.", "The values leave out spin–orbit coupling."], "structure": {"cell": {"a": 11.849, "b": 4.764, "c": 9.341, "beta": 110.99}, "sites": [["Sr", "2a", 0, 0, 0], ["Sr", "4i", 0.379, 0, 0.3183], ["Pt", "4i", 0.3269, 0, 0.6688], ["Sb", "4i", 0.1187, 0, 0.4094], ["Sb", "4i", 0.2833, 0, 0.9269]], "relaxed_in": "r²SCAN+rVV10", "starting_structure": "a calculated one from the Alexandria database"}, "values": {"mean_charges_e": {"Sr": 1.39, "Pt": -1.16, "Sb": -0.46}, "charges_of_unlike_sites_e": {"Sb1": -0.25, "Sb2": -0.68}, "mean_basin_volumes_Å3": {"Sr": 19.8, "Pt": 28.1, "Sb": 32.6}}, "ground_state": {"method": "r²SCAN+rVV10", "program": "our DFT code", "energy_above_hull_meV_per_atom": 97, "magnetic_order": "none"}, "run_times": {"this_property": ["Our DFT code, r²SCAN+rVV10 single point with Bader charges (9 atoms, 450 k-points): 15 s on 16 vCPUs (AMD EPYC)."]}}